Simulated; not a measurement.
{"formula": "Y6Rh2In", "space_group": "Immm", "property": "optical response and colour of a metal", "method": {"name": "r²SCAN", "program": "dft", "known_error": "In our tests on 21 metals, its reflectance near 633 nm missed the measured one by 4 percentage points in the median, but by 19 to 28 in copper, TiN and AuAl₂, and in an earlier test by 38 in VN."}, "notes": ["The spectrum is that of independent particles, without local fields or spin–orbit coupling. The free electrons' damping isn't calculated, but taken as 0.1 eV. The transitions between bands are smeared by 0.1 eV, and their lifetimes, which would smooth peaks and dips, are left out.", "A reflectance is a flat surface's at normal incidence, and the colour is that of its mirror reflection in daylight. They and ε are means over polarisations. The film is free-standing and has that mean ε, and the sunlight is AM1.5G. The sphere is far smaller than the wavelength, and a value for a range is a mean over photon energy. The dip is the lowest clear local minimum from 390 to 750 nm, and its place is only rough.", "The lowest plasmon is taken as the first energy at which ε₁ rises through zero with an ε₂ under 2, or under 5 if that zero is sharp. The strongest peak of energy loss can lie far higher. Over 8 eV ε₁ often grazes zero, so the plasmon can be many eV wide, and another zero could have counted. Its energy hasn't been tested against measurement."], "values": {"unscreened_plasma_energy_of_free_electrons_eV": 1.58, "least_unscreened_plasma_energy_over_polarisations_eV": 1.37, "polarisation_of_plasmon_and_onset": "along a", "lowest_plasmon_eV": 11.97, "interband_onset_eV": null, "reflectance_percent": {"450 nm": 49, "550 nm": 56, "633 nm": 53, "650 nm": 54}, "permittivity_at_633_nm": {"ε1": -0.66, "ε2": 18}, "dip_in_reflectance": {"wavelength_nm": 620, "reflectance_percent": 52}, "interband_ε2": {"0.5 eV": 51, "0.75 eV": 42, "1 eV": 36, "1.25 eV": 32, "1.5 eV": 27, "2 eV": 18, "3 eV": 10, "5 eV": 6.0}, "plasmonic_quality_−ε1/ε2_at_633_nm": 0.04, "colour_CIELAB": {"L*": 79, "a*": -4, "b*": 5, "C*": 7}, "sunlight_absorbed_by_an_opaque_piece_percent": 44, "daylight_through_a_10_nm_film_percent": 25, "width_of_hyperbolic_range_eV": 0.0, "absorption_of_a_small_sphere_in_water_um2_per_um3": {"400 to 700 nm": 18, "700 to 1350 nm": 5.1}, "mean_interband_ε2_from_800_to_2500_nm": 36}, "structure": {"cell": {"a": 9.441, "b": 9.728, "c": 10.311}, "sites": [["Y", "8l", 0, 0.2983, 0.2368], ["Y", "8m", 0.1905, 0, 0.1719], ["Y", "8n", 0.2871, 0.3185, 0], ["Rh", "4g", 0, 0.1657, 0], ["Rh", "4i", 0, 0, 0.3709], ["In", "2b", 0, 0.5, 0.5], ["In", "2d", 0.5, 0, 0.5]], "relaxed_in": "r²SCAN", "starting_structure": "a calculated one from the Alexandria database"}, "ground_state": {"method": "r²SCAN", "program": "dft", "energy_above_hull_meV_per_atom": 6, "magnetic_order": "none"}, "notes_on_the_results": {"notes": ["The free electrons' plasma energy is 1.58 eV (1.8 along a, 1.4 along b and 1.5 along c). The plasmon is given for light polarised along a, where the crystal conducts best. That polarisation's ε₁ first rises through zero at 0.58 eV, but with an ε₂ of 39 that is too damped to count as a plasmon. The lowest zero that is sharp, or has little loss, is the plasmon at 11.97 eV.", "For light polarised along a, the ε₂ of the transitions between bands is already over 1 at 0.3 eV, the lowest energy that is looked at, so no onset is given. A clear window, in which it stays under 1 just above the plasmon, is looked for only where the plasmon lies under 5 eV.", "At 633 nm, by axis, ε is 1.7 + 17i along a, −0.07 + 16i along b and −3.6 + 22i along c. Depending on the polarisation, it reflects 50% along a, 50% along b and 58% along c, a contrast of 9 points by the unrounded values.", "The absorption of a small sphere of it in water has no strong, clear peak between 0.5 and 5 eV, but rises to 86 μm² per μm³ by 5 eV. The sphere's plasmon needs ε₁ near −3.5 and a small ε₂.", "From 1.09 eV to 1.70 eV, ε₁ is negative for one polarisation and positive for another, and that is the widest of several such stretches. But to count as hyperbolic it has to be larger in size than ε₂ in both, and no such range is 0.05 eV wide. Within that stretch it comes nearest at 1.50 eV, where ε is 4.5 + 24i along a, −4.5 + 23i along b and 1.7 + 34i along c."]}, "run_times": {"this_property": ["r²SCAN single point with independent-particle optics (18 atoms, 5×5×5 k-mesh, 324 bands, k·p interpolation between the k-points): 85 s on 16 vCPUs (AMD EPYC)."]}}